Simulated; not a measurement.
{"formula": "YNiSi2", "space_group": "R-3m", "property": "relaxed structure and formation energy", "method": {"name": "r²SCAN", "program": "dft", "known_error": "On alloys and other crystals with few anions or none in our tests, it missed measured formation enthalpies by 0.05 eV per atom and volumes by 1.5% on average. Its competing phases and elements may have used any of our builds. Put on one zero, their energies agreed within 0.13 meV per atom in nine of ten, but about one magnetic run in fifty ended in another state."}, "notes": ["A learned potential took the relaxation's first steps, and DFT finished it. No distortion of lower symmetry was looked for, except any that an order of spins or orbitals brings, so the crystal may be unstable against one.", "The hull is built from a list of measured and predicted phases of these elements, in the same method. Most of those were relaxed by a learned potential and then loosely by DFT, which in a few left the potential's cell as it was.", "In our tests the cohesive energies of 22 transition metals missed by 0.4 eV per atom on average, and a compound carries its elements' errors in proportion.", "The states at the Fermi level are averaged over about 0.1 eV.", "The formation energy is relative to hcp Y (ferromagnetic in r²SCAN, unlike the real metal; the moments lower that metal by about 40 meV per Y atom), ferromagnetic fcc Ni and diamond Si."], "values": {"formation_energy_eV_per_atom": -0.804, "energy_above_hull_meV_per_atom": 69, "cohesive_energy_eV_per_atom": 5.33, "band_gap_eV": 0.0, "states_at_fermi_level_per_eV_per_atom": 0.3, "unenhanced_sommerfeld_coefficient_mJ_per_K2_per_mol_of_atoms": 0.71, "density_g_per_cm3": 5.15, "volume_Å3_per_atom": 16.43, "magnetic_order": "none", "dimensions_of_bonding": 3, "is_polar": false, "nearest_neighbours_Å": {"Ni–Si": 2.32, "Y–Si": 2.92}, "neighbours": {"Y": "8 Si (6 at 2.92 and 2 at 3.21 Å)", "Ni": "6 Si at 2.32 Å", "Si": "3 Ni at 2.32 Å, 3 Si at 2.59 Å and 4 Y (3 at 2.92 and 1 at 3.21 Å)"}, "shortest_distances_of_other_pairs_Å": {"Y–Ni": 3.39, "Y–Y": 3.86, "Ni–Ni": 3.86}, "lowest_mixture_of_other_formulas": [{"formula": "Y2Ni3Si5", "space_group": "Ibam", "share_of_atoms": 0.625, "formation_energy_eV_per_atom": -0.807, "structure_is_from": "the Materials Project"}, {"formula": "Y2NiSi3", "space_group": "P6/mmm", "share_of_atoms": 0.375, "formation_energy_eV_per_atom": -0.901, "structure_is_by_analogy": true}], "energy_above_that_mixture_meV_per_atom": 39}, "structure": {"cell": {"a": 3.858, "c": 15.299}, "sites": [["Y", "3a", 0, 0, 0], ["Ni", "3b", 0, 0, 0.5], ["Si", "6c", 0, 0, 0.2097]], "relaxed_in": "r²SCAN", "before_relaxation": {"source": "a calculated one from the Alexandria database", "space_group": "R-3m", "cell": {"a": 3.888, "c": 15.258}, "sites": [["Y", "3a", 0, 0, 0], ["Ni", "3b", 0, 0, 0.5], ["Si", "6c", 0, 0, 0.2105]]}}, "notes_on_the_results": {"notes": ["The crystal lies 69 meV per atom above another structure of this formula, one from the Materials Project in space group Cmcm. That structure has a formation energy of −0.872 eV per atom and 16.1 Å³ per atom, and is listed with 8 atoms in its primitive cell. On its own mesh of k-points, that structure's gap is zero in r²SCAN.", "No lower state came from starting with parallel spins."]}, "run_times": {"relaxation_and_ground_state": ["The learned potential PET-OMat, first guess at the structure, which DFT may not use (4 atoms): 14 s on 4 vCPUs (AMD EPYC).", "r²SCAN single point, 4 runs (4 atoms): from 6 s (196 k-points, spin-polarised) to 11 s (675 k-points, spin-polarised, light settings) on 4 vCPUs (Intel Xeon), summing to 34 s.", "r²SCAN relaxation (4 atoms, 675 k-points, 6 steps): 15 s on 4 vCPUs (Intel Xeon).", "r²SCAN relaxation (4 atoms, 4,000 k-points, 5 steps): 13 s on 16 vCPUs (Intel Xeon).", "r²SCAN single point with band energies (4 atoms, 700 k-points, bands at 396 k-points): 13 s on 4 vCPUs (Intel Xeon).", "Together these used 8.5 vCPU-minutes."]}}